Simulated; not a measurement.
{"formula": "C8H18N2NiO6", "space_group": "P2_1", "property": "magnetic ground state among collinear orders", "method": {"name": "r²SCAN+rVV10", "program": "dft", "known_error": "On insulators without a U in our tests, it told rightly whether a magnet has a net moment or is an antiferromagnet in 124 of 135, missed measured ordered moments by 0.4 μB on average, and gave an order to 9 of 22 that really have none. Its competing phases and elements may have used any of our builds. Put on one zero, their energies agreed within 0.13 meV per atom in nine of ten, but about one magnetic run in fifty ended in another state."}, "notes": ["The moments are spins alone, and a site's is that within a sphere whose radius is about 0.4 of its atom's shortest bond.", "A label such as O1 counts that element's sites, in the structure's order.", "Without a U, the gap in r²SCAN+rVV10 of a compound with moments on an open d shell can be several times too narrow."], "caution": "Some of these results are doubtful; see the notes after them.", "values": {"magnetic_order": "ferromagnetic", "kind_of_order_is_decided_in_this_method": false, "net_moment_μB_per_formula_unit": 2.0, "magnetisation_T": 0.086, "site_moments_μB": {"Ni": 1.65, "O1": 0.04, "O5": 0.03}, "list_of_orders": [{"order": "spins opposed in none of the Ni–Ni pairs at 6.19 Å, all at 6.33 Å and all at 7.74 Å", "energy_meV_per_magnetic_atom": -0.1}, {"order": "spins opposed in none of the Ni–Ni pairs at 6.19 Å, all at 6.33 Å and none at 7.74 Å", "energy_meV_per_magnetic_atom": -0.1}, {"order": "spins opposed in half of the Ni–Ni pairs at 6.19 Å, half at 6.33 Å and half at 7.74 Å", "energy_meV_per_magnetic_atom": -0.1}, {"order": "spins opposed in all of the Ni–Ni pairs at 6.19 Å, none at 6.33 Å and none at 7.74 Å", "energy_meV_per_magnetic_atom": 0.0}, {"order": "parallel spins", "energy_meV_per_magnetic_atom": 0}]}, "structure": {"cell": {"a": 7.469, "b": 9.045, "c": 8.173, "beta": 100.73}, "sites": [["N", "2a", 0.0363, 0.0029, 0.1447], ["N", "2a", 0.3292, 0.904, 0.3951], ["H", "2a", 0.0518, 0.6193, 0.6572], ["H", "2a", 0.0097, 0.082, 0.0546], ["H", "2a", 0.069, 0.8696, 0.4466], ["H", "2a", 0.1139, 0.36, 0.1334], ["H", "2a", 0.166, 0.1659, 0.3043], ["H", "2a", 0.1864, 0.0158, 0.562], ["H", "2a", 0.2218, 0.4434, 0.8036], ["H", "2a", 0.1968, 0.9721, 0.8359], ["H", "2a", 0.27, 0.4997, 0.1055], ["H", "2a", 0.2289, 0.4989, 0.4506], ["H", "2a", 0.2838, 0.8134, 0.8167], ["H", "2a", 0.3249, 0.3125, 0.0742], ["H", "2a", 0.3068, 0.3409, 0.5736], ["H", "2a", 0.359, 0.8098, 0.4637], ["H", "2a", 0.3651, 0.3653, 0.3745], ["H", "2a", 0.4051, 0.2106, 0.822], ["H", "2a", 0.4569, 0.0871, 0.5308], ["H", "2a", 0.466, 0.6551, 0.0239], ["Ni", "2a", 0.2699, 0.8711, 0.1366], ["C", "2a", 0.0662, 0.2467, 0.8222], ["C", "2a", 0.0729, 0.0737, 0.31], ["C", "2a", 0.1231, 0.4033, 0.8767], ["C", "2a", 0.1601, 0.9631, 0.4396], ["C", "2a", 0.2147, 0.3933, 0.0595], ["C", "2a", 0.3424, 0.4224, 0.4861], ["C", "2a", 0.4803, 0.5928, 0.7134], ["C", "2a", 0.4848, 0.0065, 0.4383], ["O", "2a", 0.092, 0.7054, 0.1655], ["O", "2a", 0.1842, 0.1633, 0.7789], ["O", "2a", 0.2075, 0.8709, 0.8802], ["O", "2a", 0.3774, 0.7029, 0.6857], ["O", "2a", 0.4495, 0.0459, 0.1424], ["O", "2a", 0.4637, 0.708, 0.1281]], "relaxed_in": "r²SCAN+rVV10", "starting_structure": "a measured one from the Crystallography Open Database"}, "ground_state": {"method": "r²SCAN+rVV10", "program": "dft", "energy_above_hull_meV_per_atom": 86}, "notes_on_the_results": {"notes": ["By their coarse meshes of k-points, the list's energies can be several meV off.", "The lowest orders that were compared lie within 1 meV per magnetic atom of each other, so in this method the crystal would order only below about 10 K, if at all, unless other pairs of spins couple more strongly.", "The magnetic order is undecided, since the lowest states are too close to rank with confidence. One of them has opposed spins and no net moment, and the values are for another.", "This is the lowest state found from 11 collinear starts. The list's distances and energies, per Ni, are from rougher runs with fewer k-points, on the structure relaxed from parallel spins. The differences below zero are too small for those runs to tell, and the lowest had no final run. The gap depends on the order: in r²SCAN+rVV10 and on the same k-points, another state, with opposed spins and no net moment, has a gap that is 0.08 eV wider. The list leaves out further states, from 0.0 up."]}}